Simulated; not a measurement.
{"formula": "KCo2Se2", "space_group": "I4/mmm", "property": "infrared spectrum", "method": {"name": "r²SCAN, from the harmonic vibrations at Γ and the Born charges, with those charges from Berry phases, and with the electronic permittivity in PBEsol+U (U = 3.32 eV on Co)", "program": "dft", "known_error": "In our tests of r²SCAN on 200 measured infrared and Raman lines of 41 crystals, half of the frequencies were within 1.6% and nine in ten within 7%, soft ones worst, but no intensity was compared with a measurement; none of those tests was on a magnet."}, "notes": ["By symmetry, the optical modes are A1g + B1g + 2Eg, seen in Raman spectra alone; and 2A2u + 2Eu, seen in infrared spectra alone.", "Only a few kinds of bond are examined in naming a mode's motion, so it may also stretch others.", "The magnetic order has less symmetry than the atoms, and the modes are averaged over its domains, so any splitting that it causes is left out.", "The lines are at their harmonic, transverse frequencies. Stability away from Γ wasn't calculated. Intensities are areas, averaged over directions and for a mole of the formula as it's written. A relative one has the largest as 100, and is null where symmetry forbids the line. Brackets give the direction of the field that is absorbed. Only the main shares of the kinetic energy are given.", "The remaining notes are on the crystal's structure and ground state.", "r²SCAN's large moments can open a gap in a chalcogenide or pnictide of Fe, Co or Ni that is really a metal, as FeSe is, though a real gap may also be over twice as wide.", "r²SCAN can choose the wrong magnetic order, or give one to a crystal that really has none.", "r²SCAN puts the magnetic metals Cr, Fe and Co too low in energy beside many of their compounds, so this crystal's energy above the hull may be too high."], "caution": "Some of these results are doubtful; see the notes after them.", "values": {"infrared_active_lines": 4, "strongest_line_cm-1": 113, "its_intensity_km_per_mol": 94.9, "total_intensity_km_per_mol": 192, "highest_polar_longitudinal_frequency_cm-1": 246, "lines": [{"frequency_cm-1": 98, "symmetry": "Eu (⊥ c)", "relative_intensity": 75, "raman_active": false, "kinetic_energy": "K 86%"}, {"frequency_cm-1": 108, "symmetry": "Eg", "relative_intensity": null, "raman_active": true, "kinetic_energy": "Se 69%, Co 31%"}, {"frequency_cm-1": 113, "symmetry": "A2u (∥ c)", "relative_intensity": 100, "raman_active": false, "kinetic_energy": "K 88%"}, {"frequency_cm-1": 177, "symmetry": "B1g", "relative_intensity": null, "raman_active": true, "kinetic_energy": "Co 100%", "motion": "stretches Co–Se"}, {"frequency_cm-1": 191, "symmetry": "Eu (⊥ c)", "relative_intensity": 0, "raman_active": false, "kinetic_energy": "Co 53%, Se 46%", "motion": "stretches Co–Se"}, {"frequency_cm-1": 193, "symmetry": "A1g", "relative_intensity": null, "raman_active": true, "kinetic_energy": "Se 100%"}, {"frequency_cm-1": 211, "symmetry": "Eg", "relative_intensity": null, "raman_active": true, "kinetic_energy": "Co 69%, Se 31%", "motion": "stretches Co–Se"}, {"frequency_cm-1": 241, "symmetry": "A2u (∥ c)", "relative_intensity": 27, "raman_active": false, "kinetic_energy": "Co 57%, Se 43%", "motion": "stretches Co–Se"}]}, "structure": {"cell": {"a": 3.817, "c": 14.336}, "sites": [["K", "2a", 0, 0, 0], ["Co", "4d", 0, 0.5, 0.25], ["Se", "4e", 0, 0, 0.3561]], "relaxed_in": "r²SCAN", "starting_structure": "a calculated one from the Materials Project"}, "ground_state": {"method": "r²SCAN", "program": "dft", "energy_above_hull_meV_per_atom": 45, "magnetic_order": "antiferromagnetic", "kind_of_order_is_decided_in_this_method": false}, "notes_on_the_results": {"notes": ["Those differ slightly, which adds to the error of any difference between the runs, and can by itself fail a check.", "HSE06 gave no electronic permittivity. The electrons, or their response, did not reach self-consistency. So PBEsol stood in for HSE06, with a U of 3.32 eV on Co. In our tests PBEsol+U's value was 8 to 34% above HSE06's in seven magnets, and 81% in one with a narrow gap, so it doesn't compare well with another crystal's in HSE06.", "The Born charges, as means over directions and each element's atoms, are 1.35 for K, −0.14 for Co and −0.53 for Se. A line's dipole needn't follow from the mean Born charges, since their principal values run from 1.11 to 1.84 for K, from −0.35 to 0.27 for Co and from −1.18 to −0.21 for Se.", "The remaining notes are on the crystal's structure and ground state.", "In its magnetic order, a distortion strains the crystal by up to 0.4% and shifts atoms by up to 0.09 Å, which is averaged out in the structure that is given."]}, "run_times": {"this_property": ["r²SCAN finite-difference Γ-point phonons with their ground state (20 atoms, 135 k-points, spin-polarised): 29 min on 16 vCPUs (AMD EPYC).", "r²SCAN single point with Berry-phase polarisation, 14 runs (20 atoms, 7×7×7 k-mesh, spin-polarised): 57 s to 13 min each on 16 vCPUs, summing to 78 min.", "HSE06 single point (20 atoms, 24 k-points, spin-polarised): 1.8 min on 16 vCPUs (Intel Xeon).", "HSE06 DFPT permittivity and Born charges with their ground state, stopped by an error, 2 runs (20 atoms, 24 k-points, spin-polarised): 24 to 25 min each on 32 vCPUs (Intel Xeon).", "PBEsol+U single point, 3 runs (20 atoms, spin-polarised): from 44 s (45 k-points) to 65 s (24 k-points, light settings) on 4 vCPUs (AMD EPYC), summing to 2.9 min.", "PBEsol+U search for the lowest filling of the orbitals, 2 runs (20 atoms, 9 k-points, spin-polarised, light settings): 77 s to 12 min each on 4 vCPUs (AMD EPYC).", "PBEsol+U single point, 3 runs (20 atoms, spin-polarised): from 36 s (24 k-points, light settings) to 2.0 min (45 k-points) on 4 vCPUs, summing to 3.6 min.", "PBEsol+U single point (20 atoms, 135 k-points, spin-polarised): 82 s on 16 vCPUs (Intel Xeon).", "PBEsol+U single point with band energies, 2 runs (20 atoms, 135 k-points, spin-polarised): 82 s (bands at 15 k-points) and 4.6 min (bands at 104 k-points) on 16 vCPUs.", "PBEsol+U DFPT permittivity and Born charges with their ground state (20 atoms, 135 k-points, 360-point k-mesh for the field's response in a reduced basis, spin-polarised): 51 min on 32 vCPUs (Intel Xeon).", "Together these used 86 vCPU-hours."]}}